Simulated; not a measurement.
{"series": "CH3CCHCCH3* → CH3CCHCCH2* + H*, on the clean faces of conductors", "what_changes": "the face", "about": "These values are gathered from the members' own records, and the series may have further members that aren't given here. A pair of members is compared in the methods that have both. The methods disagree on it if two put it in opposite orders, each by more than any stated margin, and it's otherwise too close to tell if one is within that margin. Signs are counted likewise. A percentage is null where the mean size is within the margin. Agreement between methods doesn't show that they're right.", "quantities": [{"quantity": "the reaction's energy, in eV", "methods_and_checks": ["Plane-wave PAW DFT. rev-vdW-DF2 made the structures and vibrations, from starts that learned potentials proposed, and r²SCAN+rVV10, optB88-vdW and RPBE are single points on those structures. optB88-vdW is close kin to rev-vdW-DF2, so their agreement shows little, and RPBE has no dispersion, so it binds large fragments too weakly. A star marks what is adsorbed. Each fragment is alone in its cell on a clean face, where a film that grows is crowded and rough. Energies are electronic, with no zero-point energy unless they say so. Against 9 binding energies of H, O and small molecules on Ru, Rh and Ir, derived from measurements, the mean absolute error was 0.33 eV (29% of the mean size) in rev-vdW-DF2, 0.49 (43%) in r²SCAN+rVV10, 0.33 (29%) in optB88-vdW and 0.29 (25%) in RPBE. In rev-vdW-DF2, all of them were too strong. RPBE's error is mostly that of NH₃ and two alkanes, which it binds too weakly or not at all. In rev-vdW-DF2, 7 differences between them of over 0.2 eV (0.61 on average) were 25% off, and 100% had the right sign. So rev-vdW-DF2 missed our pass mark (0.2 eV and 25%, with differences under 50% off and 85% right in sign). Trends between faces are barely tested. No measured case had a halogen, a precursor or a large ligand, or was on Mo or a compound."], "members": [{"member": "Al₃Sc(111)", "rev-vdW-DF2": 0.43, "r²SCAN+rVV10": 0.46, "optB88-vdW": 0.4, "RPBE": 0.52}, {"member": "CoSi(100)", "rev-vdW-DF2": -0.15, "r²SCAN+rVV10": -0.31, "optB88-vdW": -0.06, "RPBE": -0.11}, {"member": "CoSi₂(110)", "rev-vdW-DF2": 0.36, "r²SCAN+rVV10": 0.29, "optB88-vdW": 0.39, "RPBE": 0.46}, {"member": "IrAl(110)", "rev-vdW-DF2": 0.3, "r²SCAN+rVV10": 0.23, "optB88-vdW": 0.42, "RPBE": 0.49}, {"member": "NiAl(100)", "rev-vdW-DF2": 0.12, "r²SCAN+rVV10": 0.18, "optB88-vdW": 0.07, "RPBE": 0.21}, {"member": "NiAl(110)", "rev-vdW-DF2": -0.12, "r²SCAN+rVV10": -0.2, "optB88-vdW": -0.07, "RPBE": -0.01}, {"member": "Ni₂Al₃(10-11)", "rev-vdW-DF2": 0.05, "r²SCAN+rVV10": 0.09, "optB88-vdW": 0.02, "RPBE": 0.03}, {"member": "RhAl(110)", "rev-vdW-DF2": -0.25, "r²SCAN+rVV10": -0.39, "optB88-vdW": -0.18, "RPBE": 0.22}, {"member": "RuAl(100)", "rev-vdW-DF2": 0.37, "r²SCAN+rVV10": 0.51, "optB88-vdW": 0.26, "RPBE": 0.18}, {"member": "θ-CuAl₂(001)", "rev-vdW-DF2": 0.12, "r²SCAN+rVV10": 0.16, "optB88-vdW": 0.07, "RPBE": 0.11}, {"member": "θ-CuAl₂(101)", "note": "CH3CCHCCH3* moves an atom of the slab by 1.12 Å, so it doesn't simply lie on the face as that was cut.", "rev-vdW-DF2": 0.06, "r²SCAN+rVV10": -0.24, "optB88-vdW": 0.13, "RPBE": 0.18}], "agreement": {"margin": 0.05, "all methods but RPBE": {"on_each_member's_sign": {"agree": 9, "disagree": 1, "too_close_to_tell": 1}, "on_each_pair's_order": {"agree": 40, "disagree": 5, "too_close_to_tell": 10}}, "all methods": {"on_each_member's_sign": {"agree": 7, "disagree": 2, "too_close_to_tell": 2}, "on_each_pair's_order": {"agree": 30, "disagree": 9, "too_close_to_tell": 16}}, "r²SCAN+rVV10 against rev-vdW-DF2": {"on_each_member's_sign": {"agree": 9, "disagree": 1, "too_close_to_tell": 1}, "on_each_pair's_order": {"agree": 48, "disagree": 0, "too_close_to_tell": 7}, "mean_difference": -0.0464, "mean_absolute_difference_as_percent_of_the_mean_size": 48.5, "mean_absolute_difference_in_changes_between_members_as_percent_of_their_mean_size": 52.9}, "optB88-vdW against rev-vdW-DF2": {"on_each_member's_sign": {"agree": 10, "disagree": 0, "too_close_to_tell": 1}, "on_each_pair's_order": {"agree": 43, "disagree": 3, "too_close_to_tell": 9}, "mean_difference": 0.0145, "mean_absolute_difference_as_percent_of_the_mean_size": 30.0, "mean_absolute_difference_in_changes_between_members_as_percent_of_their_mean_size": 31.4}, "RPBE against rev-vdW-DF2": {"on_each_member's_sign": {"agree": 8, "disagree": 1, "too_close_to_tell": 2}, "on_each_pair's_order": {"agree": 36, "disagree": 6, "too_close_to_tell": 13}, "mean_difference": 0.09, "mean_absolute_difference_as_percent_of_the_mean_size": 61.4, "mean_absolute_difference_in_changes_between_members_as_percent_of_their_mean_size": 62.6}}}, {"quantity": "the barrier, as the rise from the reactants to the highest of them, the top and the products, in eV", "methods_and_checks": ["Plane-wave PAW DFT. rev-vdW-DF2 made the structures and vibrations, from starts that learned potentials proposed, and r²SCAN+rVV10, optB88-vdW and RPBE are single points on those structures. optB88-vdW is close kin to rev-vdW-DF2, so their agreement shows little, and RPBE has no dispersion, so it binds large fragments too weakly. A star marks what is adsorbed. Each fragment is alone in its cell on a clean face, where a film that grows is crowded and rough. Energies are electronic, with no zero-point energy unless they say so. Against 15 barriers of small molecules on Ru, Rh, Ir and NiAl, derived from measurements (three are those of functionals that match molecular beams, one of them RPBE), the mean absolute error was 0.41 eV (46% of the mean size) in rev-vdW-DF2, 0.50 (55%) in r²SCAN+rVV10, 0.35 (39%) in optB88-vdW and 0.16 (18%) in RPBE. On average rev-vdW-DF2 put the 7 from the gas 0.56 eV (77%) too low, the 5 splittings on the surface 0.29 eV (31%) too low and the 3 recombinations 0.28 eV (22%) too high. In rev-vdW-DF2, 29 differences between them of over 0.2 eV (0.87 on average) were 58% off, and 86% had the right sign. So rev-vdW-DF2 missed our pass mark (0.2 eV and 25%, with differences under 50% off and 85% right in sign). RPBE met it. Trends between faces are barely tested. No measured case had a halogen, a precursor or a large ligand, or was on Mo or a silicide."], "members": [{"member": "Al₃Sc(111)", "rev-vdW-DF2": 0.95, "r²SCAN+rVV10": 1.02, "optB88-vdW": 0.95, "RPBE": 1.03}, {"member": "CoSi(100)", "rev-vdW-DF2": 0.42, "r²SCAN+rVV10": 0.39, "optB88-vdW": 0.38, "RPBE": 0.3}, {"member": "CoSi₂(110)", "rev-vdW-DF2": 1.06, "r²SCAN+rVV10": 1.07, "optB88-vdW": 1.17, "RPBE": 1.26}, {"member": "IrAl(110)", "rev-vdW-DF2": 1.13, "r²SCAN+rVV10": 1.17, "optB88-vdW": 1.22, "RPBE": 1.3}, {"member": "NiAl(100)", "rev-vdW-DF2": 1.2, "r²SCAN+rVV10": 1.26, "optB88-vdW": 1.2, "RPBE": 1.31}, {"member": "NiAl(110)", "rev-vdW-DF2": 0.48, "r²SCAN+rVV10": 0.45, "optB88-vdW": 0.54, "RPBE": 0.58}, {"member": "Ni₂Al₃(10-11)", "rev-vdW-DF2": 1.08, "r²SCAN+rVV10": 1.21, "optB88-vdW": 1.06, "RPBE": 1.04}, {"member": "RhAl(110)", "rev-vdW-DF2": 0.34, "r²SCAN+rVV10": 0.2, "optB88-vdW": 0.42, "RPBE": 0.79}, {"member": "RuAl(100)", "rev-vdW-DF2": 1.24, "r²SCAN+rVV10": 1.39, "optB88-vdW": 1.24, "RPBE": 1.27}, {"member": "θ-CuAl₂(001)", "rev-vdW-DF2": 1.14, "r²SCAN+rVV10": 1.11, "optB88-vdW": 1.17, "RPBE": 1.24}, {"member": "θ-CuAl₂(101)", "note": "CH3CCHCCH3* moves an atom of the slab by 1.12 Å, so it doesn't simply lie on the face as that was cut.", "rev-vdW-DF2": 0.98, "r²SCAN+rVV10": 0.85, "optB88-vdW": 1.04, "RPBE": 1.09}], "agreement": {"margin": 0.05, "all methods but RPBE": {"on_each_member's_sign": {"agree": 11, "disagree": 0}, "on_each_pair's_order": {"agree": 39, "disagree": 3, "too_close_to_tell": 13}}, "all methods": {"on_each_member's_sign": {"agree": 11, "disagree": 0}, "on_each_pair's_order": {"agree": 35, "disagree": 5, "too_close_to_tell": 15}}, "r²SCAN+rVV10 against rev-vdW-DF2": {"on_each_member's_sign": {"agree": 11, "disagree": 0}, "on_each_pair's_order": {"agree": 46, "disagree": 1, "too_close_to_tell": 8}, "mean_difference": 0.00909, "mean_absolute_difference_as_percent_of_the_mean_size": 8.2, "mean_absolute_difference_in_changes_between_members_as_percent_of_their_mean_size": 30.2}, "optB88-vdW against rev-vdW-DF2": {"on_each_member's_sign": {"agree": 11, "disagree": 0}, "on_each_pair's_order": {"agree": 42, "disagree": 0, "too_close_to_tell": 13}, "mean_difference": 0.0336, "mean_absolute_difference_as_percent_of_the_mean_size": 4.9, "mean_absolute_difference_in_changes_between_members_as_percent_of_their_mean_size": 16.0}, "RPBE against rev-vdW-DF2": {"on_each_member's_sign": {"agree": 11, "disagree": 0}, "on_each_pair's_order": {"agree": 39, "disagree": 2, "too_close_to_tell": 14}, "mean_difference": 0.108, "mean_absolute_difference_as_percent_of_the_mean_size": 15.1, "mean_absolute_difference_in_changes_between_members_as_percent_of_their_mean_size": 42.7}}}]}